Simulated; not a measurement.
{"formula": "Sr2CoMoO6", "space_group": "P-1", "property": "lattice thermal conductivity", "of": {"temperature_K": 300}, "method": {"name": "harmonic phonons by finite displacements in r²SCAN+U", "program": "Our DFT code for the forces and phonopy 4.13 for the interpolation, with our own scripts for the force constants and sums", "known_error": "In our tests of r²SCAN, 11 of 136 crystals with a measured structure had an imaginary mode, and in 7 crystals whose lowest mode was at 20i to 73i cm⁻¹, VASP's lay within 9 cm⁻¹ of it."}, "notes": ["Wavevectors q are in the reciprocal axes of the conventional cell.", "The remaining notes are on the crystal's structure and ground state.", "In our tests on oxides, the gap in r²SCAN with a U missed measured ones by 0.5 eV on average, and was about as often too wide as too narrow.", "r²SCAN+U can choose the wrong magnetic order, or give one to a crystal that really has none.", "With a U, an order of the d orbitals can distort a crystal far more than it really does."], "caution": "Some of these results are doubtful; see the notes after them.", "structure": {"cell": {"a": 5.573, "b": 5.582, "c": 5.591, "alpha": 119.51, "beta": 119.88, "gamma": 90.26}, "sites": [["Sr", "2i", 0.2522, 0.747, 0.4996], ["Co", "1a", 0, 0, 0], ["Mo", "1e", 0.5, 0.5, 0], ["O", "2i", 0.2219, 0.7017, 0.9925], ["O", "2i", 0.2752, 0.2067, 0.9616], ["O", "2i", 0.2832, 0.2809, 0.5206]], "relaxed_in": "r²SCAN+U (U = 2.3 eV on Co and 2.7 eV on Mo)", "starting_structure": "a calculated one from the Materials Project"}, "values": {"conductivity_W_per_m_K": null}, "ground_state": {"method": "r²SCAN+U", "program": "our DFT code", "energy_above_hull_meV_per_atom": 0, "magnetic_order": "antiferromagnetic"}, "notes_on_the_results": {"notes": ["No conductivity was calculated, since the Boltzmann equation needs every phonon to be real.", "There are imaginary modes at 1 of the 8 wavevectors that were calculated. The lowest calculated mode is 35i cm⁻¹ at q = (1/2, 1/2, 1/2). It has 62% of its kinetic energy on O and 38% on Sr. O moves furthest. So the crystal would distort at 0 K, unless zero-point motion prevents it. Heat can make such a structure stable, which harmonic phonons can't show.", "Its d or f orbitals are ordered, and how its modes split depends on which of their states the search found.", "The remaining notes are on the crystal's structure and ground state.", "The crystal's relaxation began in space group I4/m with 10 atoms in the primitive cell, and didn't keep that symmetry."]}, "run_times": {"this_property": ["Our DFT code, r²SCAN+U single point, 151 runs (spin-polarised): from 31 s (20 atoms, 108 k-points) to 3.2 min (40 atoms, 54 k-points) on 16 vCPUs, summing to 4.3 h.", "Our DFT code, PBEsol+U single point, 4 runs (20 atoms, spin-polarised): from 14 s (24 k-points, light settings) to 37 s (32 k-points) on 4 vCPUs (AMD EPYC), summing to 92 s.", "Our DFT code, PBEsol+U search for the lowest filling of the orbitals, 2 runs (20 atoms, 12 k-points, spin-polarised, light settings): 11 s to 1.7 min each on 4 vCPUs (AMD EPYC).", "Our DFT code, PBEsol+U relaxation, 2 runs (20 atoms, spin-polarised): 48 s (168 k-points, 2 steps) and 61 s (32 k-points, 16 steps) on 16 vCPUs (AMD EPYC).", "Our DFT code, PBEsol+U single point with band energies, 2 runs (20 atoms, 168 k-points, spin-polarised): 28 s (bands at 21 k-points) and 38 s (bands at 134 k-points) on 16 vCPUs (AMD EPYC).", "Our DFT code, PBEsol+U DFPT permittivity and Born charges with their ground state (20 atoms, 75 k-points, 144-point k-mesh for the field's response in a reduced basis, spin-polarised): 5.2 min on 16 vCPUs (AMD EPYC).", "phonopy, phonon spectrum and thermal properties from given force constants (10 atoms): 6 s on 4 vCPUs (Intel Xeon).", "phonopy, phonon density of states from given force constants (10 atoms): 4 s on 4 vCPUs (Intel Xeon).", "Together these used 72 vCPU-hours."]}}